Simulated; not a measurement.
{"formula": "MgPtP", "space_group": "Pmc2_1", "property": "relaxed structure and formation energy", "method": {"name": "r²SCAN", "program": "our DFT code", "known_error": "On compounds other than oxides and halides in our tests, it missed measured formation enthalpies by 0.06 eV per atom and volumes by 1.6% on average. Its competing phases and elements may have used any of our builds. Put on one zero, their energies agreed within 0.13 meV per atom in nine of ten, but about one magnetic run in fifty ended in another state."}, "notes": ["A learned potential took the relaxation's first steps, and DFT finished it. No distortion of lower symmetry was looked for, except any that an order of spins or orbitals brings, so the crystal may be unstable against one.", "The values with spin–orbit coupling rest on a further run, with no atom moved. All the others leave it out. In our tests on six compounds, our DFT code and VASP differed by 0.01 eV per atom on average in the coupling's effect on the formation energy.", "The hull is built from a list of measured and predicted phases of these elements, in the same method. Most of those were relaxed by a learned potential and then loosely by DFT, which in a few left the potential's cell as it was.", "In our tests the cohesive energies of 22 transition metals missed by 0.4 eV per atom on average, and a compound carries its elements' errors in proportion.", "The states at the Fermi level are averaged over about 0.1 eV.", "A label such as Mg1 counts that element's sites, in the structure's order.", "The formation energy is relative to hcp Mg, fcc Pt and black P (measured enthalpies usually start from red P or else from white P, which lies higher)."], "values": {"formation_energy_eV_per_atom": -0.795, "energy_above_hull_meV_per_atom": 54, "cohesive_energy_eV_per_atom": 4.39, "band_gap_eV": 0.0, "states_at_fermi_level_per_eV_per_atom": 0.17, "unenhanced_sommerfeld_coefficient_mJ_per_K2_per_mol_of_atoms": 0.4, "density_g_per_cm3": 8.14, "volume_Å3_per_atom": 17.02, "magnetic_order": "none", "formation_energy_with_spin_orbit_eV_per_atom": -0.78, "band_gap_with_spin_orbit_eV": 0.0, "states_at_fermi_level_with_spin_orbit_per_eV_per_atom": 0.17, "dimensions_of_bonding": 3, "is_polar": true, "nearest_neighbours_Å": {"Pt–P": 2.27, "Mg–P": 2.78}, "neighbours": {"Mg1": "4 P (2 at 2.78 and 2 at 2.80 Å) and 4 Pt (2 at 2.82 and 2 at 2.86 Å)", "Mg2": "6 P (2 at 2.82, 2 at 2.87 and 2 at 2.95 Å) [MgP₆ trigonal prism]", "Pt1": "3 P (1 at 2.29 and 2 at 2.36 Å), 1 Pt at 2.77 Å and 2 Mg at 2.86 Å", "Pt2": "3 P (1 at 2.27, 1 at 2.29 and 1 at 2.34 Å), 1 Pt at 2.77 Å and 2 Mg at 2.82 Å", "P1": "3 Pt (1 at 2.34 and 2 at 2.36 Å) and 6 Mg (2 at 2.78, 2 at 2.80 and 2 at 2.95 Å)", "P2": "3 Pt (1 at 2.27 and 2 at 2.29 Å) and 4 Mg (2 at 2.82 and 2 at 2.87 Å)"}, "shortest_distances_of_other_pairs_Å": {"Mg–Mg": 3.43}, "lowest_mixture_of_other_formulas": [{"formula": "MgPt", "space_group": "P4/mmm", "share_of_atoms": 0.417, "formation_energy_eV_per_atom": -0.912, "structure_is_by_analogy": true}, {"formula": "PtP2", "space_group": "Pa-3", "share_of_atoms": 0.375, "formation_energy_eV_per_atom": -0.794, "structure_is_from": "the Materials Project"}, {"formula": "Mg3P2", "space_group": "Ia-3", "share_of_atoms": 0.208, "formation_energy_eV_per_atom": -0.824, "structure_is_from": "the Materials Project"}], "energy_above_that_mixture_meV_per_atom": 54}, "structure": {"cell": {"a": 3.933, "b": 8.259, "c": 6.287}, "sites": [["Mg", "2a", 0, 0.0829, 0], ["Mg", "2a", 0, 0.361, 0.4299], ["Pt", "2b", 0.5, 0.1593, 0.6853], ["Pt", "2b", 0.5, 0.3222, 0.0701], ["P", "2b", 0.5, 0.109, 0.3161], ["P", "2b", 0.5, 0.4337, 0.7364]], "relaxed_in": "r²SCAN", "before_relaxation": {"source": "a guess, made by putting other elements into another crystal's structure, and relaxing or resizing it with learned potentials", "space_group": "Pmc2_1", "cell": {"a": 3.859, "b": 8.339, "c": 6.293}, "sites": [["Mg", "2a", 0, 0.0809, 0], ["Mg", "2a", 0, 0.3631, 0.425], ["Pt", "2b", 0.5, 0.1593, 0.6818], ["Pt", "2b", 0.5, 0.321, 0.0692], ["P", "2b", 0.5, 0.109, 0.3134], ["P", "2b", 0.5, 0.433, 0.7335]]}}, "notes_on_the_results": {"notes": ["Through its 4 P, Mg1 shares edges with 6 Mg and 2 Pt, and corners with 8 Mg (Mg–P–Mg 134 to 141°) and 8 Pt. Through its 6 P, Mg2 shares faces with 2 Mg, edges with 4 Mg and 6 Pt, and corners with 8 Mg (Mg–P–Mg 134 to 153°) and 6 Pt. Through its 3 P, Pt1 shares edges with 4 Mg, and corners with 8 Mg and 6 Pt (Pt–P–Pt 74 to 145°). Through its 3 P, Pt2 shares edges with 4 Mg, and corners with 6 Mg and 6 Pt (Pt–P–Pt 74 to 145°).", "Learned potentials relaxed some other structures of this formula and put them higher, and DFT didn't calculate them. The nearest is in space group P-6m2, and is estimated to lie about 65 meV per atom higher.", "The relaxed crystal is itself among the listed phases, one built by analogy with a form of CaPtP.", "No lower state came from starting with parallel spins.", "Its electrons could fill whole bands, but these overlap the next by at least 1.09 eV."]}, "run_times": {"relaxation_and_ground_state": ["The learned potential PET-MAD, first guess at the structure, which DFT may not use (12 atoms): 15 s on 4 vCPUs (AMD EPYC).", "Our DFT code, r²SCAN single point, 5 runs (12 atoms): from 20 s (144 k-points, light settings) to 65 s (144 k-points, spin-polarised, light settings) on 4 vCPUs (Intel Xeon), summing to 3.5 min.", "Our DFT code, r²SCAN relaxation (12 atoms, 200 k-points, 6 steps): 31 s on 16 vCPUs (Intel Xeon).", "Our DFT code, r²SCAN single point with band energies (12 atoms, 240 k-points, bands at 204 k-points): 22 s on 16 vCPUs (Intel Xeon).", "Our DFT code, r²SCAN single point with density of states (12 atoms, 108 k-points, 864-point k-mesh for the density of states): 24 s on 16 vCPUs (Intel Xeon).", "Our DFT code, r²SCAN+SOC single point with density of states (12 atoms, 108 k-points, 864-point k-mesh for the density of states): 57 s on 16 vCPUs (Intel Xeon).", "Together these used 51 vCPU-minutes."]}}